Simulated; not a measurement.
{"formula": "ZrTi3C2", "space_group": "P-3m1", "property": "magnetic moments under pressure", "method": {"name": "r²SCAN, from cells of slightly less and more volume with the shape and atoms relaxed, at 0 K", "program": "dft", "known_error": "In our tests of r²SCAN on three strongly magnetic metals, the net moment's fall with pressure was within 12% of the measured one in two of them, but three times too small in YFe₂, and in 29 crystals whose d ln m/d ln V was 1 or more, another meta-GGA found no magnetic order in half, and typically differed by a factor of two in the rest."}, "caution": "Some of these results are doubtful; see the notes after them.", "structure": {"cell": {"a": 6.247, "c": 5.102}, "sites": [["Zr", "2d", "1/3", "2/3", 0.2688], ["Ti", "6i", 0.1678, 0.8322, 0.7793], ["C", "1a", 0, 0, 0], ["C", "3e", 0.5, 0, 0]], "relaxed_in": "r²SCAN", "starting_structure": "a calculated one from the Alexandria database"}, "values": {"log_moment_slope_with_log_volume": null, "hydrostatic_bulk_modulus_GPa": 129}, "ground_state": {"method": "r²SCAN", "program": "dft", "energy_above_hull_meV_per_atom": 78, "magnetic_order": "ferromagnetic", "kind_of_order_is_decided_in_this_method": false}, "notes_on_the_results": {"notes": ["With 2% less and more volume (steps of 0.02 in ln V), and the shape and atoms relaxed, in the same magnetic order, the pressure changes by +2.65 and −2.51 GPa, which is a bulk modulus of 129 GPa. Each 1% of volume changes a by 0.28% and c by 0.43%.", "The integral of the spin density's size, which is 0.08 μB per atom, changes by −16.50% when squeezed and by +4.74% when stretched. Those make no single slope, as where the spin state changes. The squeezed side alone gives a d ln m/d ln V of 8.25 and the stretched side 2.37, and neither counts as a result.", "The remaining notes are on the crystal's structure and ground state.", "The magnetic order is undecided, since a rougher run with opposed spins, which are slight within the atomic spheres, ended near or below parallel spins and wasn't followed up. DFT often gives a metal weak moments that the real one lacks, so this one's may not be real."]}, "run_times": {"this_property": ["r²SCAN relaxation in a fixed cell, 5 runs (12 atoms, 640 k-points, spin-polarised): from 23 s (2 steps) to 61 s (5 steps) on 16 vCPUs (AMD EPYC), summing to 3.4 min."]}}